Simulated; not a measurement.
{"formula": "C8H24Cl2N2O", "space_group": "C2/c", "property": "refractive index and optical absorption", "method": {"name": "r²SCAN+rVV10 by independent particles, moved to HSE06's gap, without excitons, local fields, phonons or spin–orbit coupling", "program": "dft", "known_error": "In our tests on three crystals of molecules or rare-gas atoms the refractive index was 6 to 9% too high, partly because their relaxed cells are denser than the measured ones."}, "notes": ["The onsets rest on HSE06's gap, which is too narrow in such crystals, and leave out excitons, which lower a real edge and so take back much of that error, or reverse it. In our two tests, that gap lay 0.3 and 0.4 eV above the measured edge of absorption.", "Coordinates of k are in the reciprocal axes of the conventional cell.", "The remaining notes are on the crystal's structure and ground state.", "In a crystal of molecules, the gap in r²SCAN+rVV10 was typically 35 to 45% narrower than by G₀W₀ in our tests."], "structure": {"cell": {"a": 23.575, "b": 4.94, "c": 10.844, "beta": 101.74}, "sites": [["C", "8f", 0.1297, 0.1746, 0.193], ["C", "8f", 0.1529, 0.0815, 0.7624], ["C", "8f", 0.2046, 0.0247, 0.8685], ["C", "8f", 0.2273, 0.2794, 0.941], ["H", "8f", 0.0218, 0.3252, 0.8131], ["H", "8f", 0.0425, 0.0723, 0.1785], ["H", "8f", 0.0544, 0.306, 0.0719], ["H", "8f", 0.0687, -0.0225, 0.055], ["H", "8f", 0.1186, 0.1726, 0.8035], ["H", "8f", 0.1277, 0.3374, 0.2596], ["H", "8f", 0.156, 0.2402, 0.1264], ["H", "8f", 0.1639, 0.2298, 0.6959], ["H", "8f", 0.1911, 0.1214, 0.4331], ["H", "8f", 0.1907, 0.3894, 0.966], ["H", "8f", 0.2396, 0.0727, 0.3318], ["H", "8f", 0.2455, 0.4171, 0.8797], ["O", "4e", 0, 0.7979, 0.25], ["N", "8f", 0.0697, 0.1326, 0.1204], ["Cl", "8f", 0.0673, 0.3637, 0.4381]], "relaxed_in": "r²SCAN+rVV10", "starting_structure": "a measured one from the Crystallography Open Database"}, "values": {"refractive_index_at_long_wavelengths": 1.59, "electronic_permittivity": 2.53, "refractive_index_at_589_nm": 1.6, "refractive_index_at_589_nm_by_polarisation": {"at 8° from a": 1.59, "nearly perpendicular to the ab plane": 1.61, "along b": 1.62}, "birefringence_at_long_wavelengths": 0.027, "birefringence_at_589_nm": 0.028, "abbe_number": 61, "onset_of_direct_absorption_at_1_per_μm_eV": 6.99, "onset_above_band_gap_eV": 0.08, "onset_of_direct_absorption_at_10_per_μm_eV": 7.4, "direct_absorption_at_589_nm_per_μm": 0, "efficiency_of_an_ideal_solar_cell_0.5_μm_thick_by_direct_absorption_percent": 0.0}, "ground_state": {"method": "r²SCAN+rVV10", "program": "dft", "energy_above_hull_meV_per_atom": 53, "magnetic_order": "none"}, "notes_on_the_results": {"notes": ["Every transition is moved up by 0.96 eV, which makes the least direct gap 6.93 eV, as in HSE06. That is also its band gap, to within 0.02 eV.", "The transition across r²SCAN+rVV10's least direct gap, at the zone-boundary point k = (1, 0, 0), is forbidden or nearly so: its Kane energy 2|p|²/m is under 0.01 eV. The first transition at that point whose mean Kane energy is 1 eV or more lies 0.25 eV higher.", "Some polarisation reaches 1 per μm at 6.97 eV, and at 7.15 eV all of them do, a spread of 0.18 eV. The first polarisation lies along a and the last along b, 90° apart.", "Up to 14 eV, the mean ε₂, smoothed by 0.1 eV, has a peak of 3.3 at 12.7 eV.", "The remaining notes are on the crystal's structure and ground state.", "Its volume ends 7% smaller than in the measured structure from which it began. The calculation leaves out thermal and zero-point expansion."]}, "run_times": {"this_property": ["HSE06 single point with band energies (74 atoms, 10 k-points, bands at 5 k-points): 61 s on 16 vCPUs (Intel Xeon).", "r²SCAN+rVV10 single point with independent-particle optics (74 atoms, 36 k-points, 257 bands, k·p interpolation between the k-points): 87 s on 16 vCPUs (Intel Xeon).", "r²SCAN+rVV10 single point with independent-particle optics (74 atoms, 36 k-points, 1 k-point for the optics, 120 empty bands): 22 s on 16 vCPUs (Intel Xeon).", "Together these used 45 vCPU-minutes."]}}